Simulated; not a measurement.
{"material": "amorphous SiO₂/largely crystalline HfO₂ with an oxide layer of 75% B and 25% Hg", "family": "dipole layers between amorphous silica and largely crystalline hafnia", "design": {"dopant": "Hg", "codopant": "B", "share": 75}, "added_cations_1e14_per_cm2": {"B": 5.44, "Hg": 1.81}, "method": "Learned potentials made this structure. NEP89 quenched the two films, and PET-MAD relaxed them, and then, with every mass set to 25 u, melted the middle of the stack at 5000 K, held it at 3200 K for 4.5 ps, cooled it to 1400 K in 9 ps and then to 100 K, and relaxed it. r²SCAN at 500 eV (PAW, Γ point, dipole correction) then relaxed it for up to 12 steps, towards 0.12 eV/Å. Atoms tagged 0 stayed where the potentials put them, and those tagged 2 moved as one body. The undoped stacks' and crystalline oxides' values were calculated beforehand in the DFT code, with the same PAW files. A threshold shift is the vacuum step of a blank, which is the same stack with a layer of HfO₂, less this stack's.", "check_against_measurements": "This method missed its check: for six elements, differences between mean shifts were 0.32 V off, where 0.25 was allowed and predicting no change gives 0.44. That supports a large change's direction, and not its size. The other quantities are unchecked. No measured shift was compared for B. No measured shift was compared for Hg.", "limits": "There is no silicon channel, gate metal or fixed charge, and the layer was put at the interface by hand. The potentials have no explicit long-range electrostatics. PET-MAD's energies favour large dipoles more than r²SCAN's do, so it probably exaggerates differences between layers. The slab's free faces can set its gap. The melt's height is fixed by an assumed volume for each oxide, which the added thickness mostly repeats.", "note": "This is one small glass. Its step scatters from glass to glass by 0.6 to 1.2 V, depending on the layer, so only the mean of many is a prediction. A state's shares are as the DFT code divides it among the atoms, and another division would give other shares.", "zero_of_the_shifts": "The blank only adds HfO₂ to HfO₂, which should shift nothing, yet its vacuum step lies 0.26 ± 0.05 V from that of the stack with no layer, for an unknown cause. So the zero of these shifts is unsure by about that much, and those from the blank were mostly more negative than the measured ones.", "threshold_shift_of_all_cells_V": {"mean": -0.563, "standard_error": 0.1, "cells": 96, "mean_from_the_stack_with_no_layer": -0.303}, "left_out_of_the_mean_because": "the gap was under 0.2 eV", "r2SCAN": {"vacuum_step_hafnia_less_silica_eV": 0.007, "slab_gap_eV": 0.027, "highest_filled_state_shares": {"O": 0.93, "Si": 0.0, "Hf": 0.04, "Hg": 0.02, "B": 0.01}, "lowest_empty_state_shares": {"O": 0.73, "Si": 0.01, "Hf": 0.02, "Hg": 0.24, "B": 0.0}, "threshold_shift_V": -1.425, "largest_force_left_eV_per_angstrom": 0.092, "dopants": {"B": {"effective_coordination_number": 2.98, "oxygen_bond_angstrom": 1.37, "share_of_its_oxygens_on_Si": 0.5, "share_of_its_oxygens_on_Hf": 0.38}, "Hg": {"effective_coordination_number": 4.09, "oxygen_bond_angstrom": 2.447, "share_of_its_oxygens_on_Si": 1.0, "share_of_its_oxygens_on_Hf": 0.0}}, "Si_O_Si_bridges": 40, "oxygens_on_one_Si": 16, "O_O_bonds": 0}, "structure_from_the_learned_potentials": {"cell_angstrom": [10.5, 10.5, 29.0], "elements": "O O O O O O Si O O O O O Si Si O O Si O O Si O O Si Si O O O Si O Si Si O O O O O Si O O O Si O O Si Si Si O Si Si Si Si Si O O Si Si O O O O O Si O O Si O O O O O O O Hf O Hf Hf O Hf Hf Hf O Hf O O O O O O O Hf Hf O Hf Hf O O O O Hf O O O Hf O O O O Hf O O O O O Hf O O O Hf Hf Hf O Hf O O O Hf Hf O O O O O O O O O O Hf Hf O O O Hf O Hg O O O O B O O O O Hg B B B O B O B O", "tags": "1101110100001111010000111111010101100110101000101111100111111001100000012111212122221221212121112122112121121112211121111222212211221222212111221111111111111111111", "positions_angstrom": [[9.821, 2.229, 12.716], [3.051, 2.597, 11.913], [5.738, 10.232, 6.395], [7.779, 8.585, 14.488], [5.396, 6.878, 11.436], [5.351, 3.2, 10.79], [6.43, 6.566, 7.623], [0.327, 5.928, 11.672], [1.25, 0.537, 7.508], [0.655, 1.933, 5.388], [3.642, 8.702, 6.833], [6.142, 5.999, 9.145], [4.53, 3.166, 12.211], [5.359, 7.334, 9.927], [10.027, 1.312, 9.174], [2.727, 8.628, 15.442], [0.728, 7.141, 8.024], [1.972, 1.869, 9.773], [9.621, 7.134, 5.478], [8.644, 1.46, 8.362], [10.139, 5.967, 7.782], [3.02, 0.403, 5.715], [4.45, 1.945, 14.931], [10.488, 0.814, 13.146], [10.396, 8.326, 14.931], [5.552, 8.987, 9.888], [9.586, 9.94, 13.006], [1.402, 7.038, 11.16], [0.461, 9.756, 5.282], [9.22, 8.53, 13.816], [0.999, 1.764, 8.545], [5.397, 3.283, 17.894], [2.16, 6.698, 7.372], [1.069, 7.252, 9.584], [7.535, 2.586, 11.823], [4.944, 6.432, 6.909], [1.363, 0.512, 5.892], [7.659, 2.489, 9.198], [9.044, 0.375, 16.177], [7.773, 0.113, 8.136], [4.774, 10.437, 9.767], [8.379, 9.39, 5.966], [8.181, 4.483, 16.509], [7.14, 9.61, 7.023], [4.124, 10.233, 6.772], [3.674, 7.267, 7.544], [3.259, 4.615, 17.078], [10.28, 2.947, 6.372], [4.254, 6.243, 12.391], [10.475, 7.69, 16.45], [2.45, 1.283, 11.212], [6.677, 2.31, 10.49], [2.847, 6.404, 11.599], [0.056, 8.493, 7.429], [9.87, 8.713, 5.976], [3.808, 9.648, 16.048], [1.308, 0.691, 12.188], [1.289, 8.501, 11.79], [3.411, 3.145, 15.209], [4.529, 4.692, 12.672], [5.054, 2.199, 13.42], [9.252, 5.818, 6.425], [8.962, 2.128, 6.91], [6.016, 0.853, 10.235], [8.589, 3.284, 12.838], [9.746, 4.379, 5.782], [3.961, 7.389, 9.139], [6.796, 8.162, 7.686], [7.65, 5.815, 6.831], [4.055, 0.388, 8.266], [0.745, 3.134, 7.688], [3.557, 0.129, 10.843], [5.197, 6.677, 22.187], [3.784, 4.765, 19.468], [6.867, 8.047, 16.167], [8.463, 5.646, 18.197], [5.196, 2.793, 23.661], [6.904, 8.322, 19.545], [3.447, 4.089, 23.291], [1.745, 0.272, 18.34], [1.697, 2.793, 23.663], [6.948, 9.34, 23.288], [10.447, 0.31, 21.902], [6.947, 2.839, 21.706], [7.09, 1.734, 17.865], [5.2, 8.045, 23.658], [5.197, 10.485, 23.713], [6.735, 4.871, 19.205], [3.445, 2.838, 21.706], [1.9, 5.748, 18.276], [3.447, 9.339, 23.288], [8.847, 9.396, 19.631], [6.945, 4.089, 23.291], [10.453, 2.717, 19.593], [5.272, 9.448, 19.687], [8.958, 3.888, 19.122], [3.447, 0.311, 21.899], [8.019, 3.428, 14.346], [8.695, 6.675, 22.189], [10.45, 8.09, 21.702], [3.337, 9.68, 17.625], [8.565, 1.573, 20.041], [10.447, 9.337, 23.29], [1.768, 1.564, 20.106], [3.448, 5.562, 21.902], [1.098, 6.538, 16.538], [2.968, 1.73, 17.876], [1.697, 6.675, 22.186], [1.749, 9.384, 19.766], [5.751, 1.943, 15.906], [10.454, 1.215, 18.225], [8.698, 8.044, 23.66], [8.697, 10.486, 23.718], [6.948, 2.946, 19.578], [1.399, 3.918, 19.035], [6.734, 6.934, 17.968], [10.448, 2.837, 21.709], [8.571, 0.298, 18.136], [10.443, 8.044, 19.586], [3.439, 2.828, 19.421], [9.607, 2.672, 15.919], [5.198, 1.426, 22.188], [3.448, 8.088, 21.704], [1.697, 5.235, 23.714], [5.197, 5.235, 23.715], [5.056, 5.579, 18.186], [1.697, 1.425, 22.19], [8.698, 2.794, 23.663], [0.32, 0.987, 14.726], [5.196, 1.965, 20.118], [8.693, 5.235, 23.717], [6.946, 5.561, 21.901], [1.8, 6.893, 20.056], [6.951, 8.09, 21.703], [1.697, 8.044, 23.657], [6.95, 0.313, 21.9], [1.698, 10.484, 23.716], [3.614, 8.379, 19.553], [10.446, 4.089, 23.292], [3.567, 7.031, 18.073], [5.221, 6.936, 20.057], [8.556, 6.915, 20.061], [8.699, 1.426, 22.192], [10.445, 5.561, 21.903], [2.12, 8.665, 13.591], [4.529, 7.063, 13.766], [5.376, 6.384, 15.936], [0.257, 8.864, 17.622], [10.388, 6.224, 18.652], [9.639, 5.986, 12.338], [3.679, 0.546, 15.161], [5.316, 9.176, 15.89], [9.204, 7.181, 12.863], [8.918, 4.816, 12.398], [8.67, 8.699, 10.344], [9.799, 1.332, 15.621], [8.582, 3.554, 15.622], [3.324, 4.387, 15.757], [3.373, 5.474, 14.925], [4.426, 6.348, 14.959], [7.262, 9.347, 17.689], [6.025, 2.314, 17.166], [8.92, 7.179, 16.699]]}, "structure_after_r2SCAN": {"cell_angstrom": [10.5, 10.5, 29.0], "elements": "O O O O O O Si O O O O O Si Si O O Si O O Si O O Si Si O O O Si O Si Si O O O O O Si O O O Si O O Si Si Si O Si Si Si Si Si O O Si Si O O O O O Si O O Si O O O O O O O Hf O Hf Hf O Hf Hf Hf O Hf O O O O O O O Hf Hf O Hf Hf O O O O Hf O O O Hf O O O O Hf O O O O O Hf O O O Hf Hf Hf O Hf O O O Hf Hf O O O O O O O O O O Hf Hf O O O Hf O Hg O O O O B O O O O Hg B B B O B O B O", "tags": "1101110100001111010000111111010101100110101000101111100111111001100000012111212122221221212121112122112121121112211121111222212211221222212111221111111111111111111", "positions_angstrom": [[9.798, 2.302, 12.713], [3.023, 2.684, 11.897], [5.738, 10.232, 6.395], [7.762, 8.666, 14.473], [5.439, 6.904, 11.426], [5.325, 3.213, 10.769], [6.43, 6.566, 7.623], [0.376, 5.976, 11.741], [1.25, 0.537, 7.508], [0.655, 1.933, 5.388], [3.642, 8.702, 6.833], [6.142, 5.999, 9.145], [4.519, 3.215, 12.201], [5.365, 7.355, 9.916], [10.028, 1.302, 9.177], [2.768, 8.666, 15.38], [0.728, 7.141, 8.024], [1.974, 1.894, 9.764], [9.621, 7.134, 5.478], [8.644, 1.46, 8.362], [10.139, 5.967, 7.782], [3.02, 0.403, 5.715], [4.408, 2.039, 14.926], [10.502, 0.915, 13.153], [10.401, 8.422, 14.915], [5.544, 9.007, 9.887], [9.603, 10.017, 13.0], [1.44, 7.053, 11.161], [0.461, 9.756, 5.282], [9.204, 8.601, 13.816], [0.999, 1.764, 8.545], [5.408, 3.488, 17.825], [2.16, 6.698, 7.372], [1.063, 7.241, 9.59], [7.514, 2.685, 11.823], [4.944, 6.432, 6.909], [1.363, 0.512, 5.892], [7.674, 2.496, 9.204], [9.024, 0.538, 16.153], [7.773, 0.113, 8.136], [4.785, 10.467, 9.772], [8.379, 9.39, 5.966], [8.233, 4.621, 16.48], [7.14, 9.61, 7.023], [4.124, 10.233, 6.772], [3.674, 7.267, 7.544], [3.194, 4.726, 17.051], [10.28, 2.947, 6.372], [4.304, 6.294, 12.396], [10.423, 7.862, 16.465], [2.463, 1.347, 11.211], [6.672, 2.344, 10.49], [2.892, 6.474, 11.609], [0.056, 8.493, 7.429], [9.87, 8.713, 5.976], [3.771, 9.757, 16.027], [1.304, 0.755, 12.177], [1.305, 8.555, 11.724], [3.38, 3.256, 15.178], [4.559, 4.741, 12.671], [5.014, 2.237, 13.407], [9.252, 5.818, 6.425], [8.962, 2.128, 6.91], [6.035, 0.876, 10.238], [8.572, 3.37, 12.839], [9.746, 4.379, 5.782], [3.961, 7.389, 9.139], [6.796, 8.162, 7.686], [7.65, 5.815, 6.831], [4.055, 0.388, 8.266], [0.745, 3.134, 7.688], [3.577, 0.199, 10.859], [5.191, 6.804, 22.184], [3.746, 4.909, 19.436], [6.833, 8.179, 16.17], [8.433, 5.767, 18.18], [5.19, 2.92, 23.657], [6.89, 8.452, 19.555], [3.44, 4.216, 23.287], [1.731, 0.432, 18.349], [1.691, 2.92, 23.66], [6.942, 9.467, 23.285], [10.441, 0.437, 21.899], [6.94, 2.966, 21.703], [7.084, 1.908, 17.833], [5.193, 8.172, 23.655], [5.19, 10.612, 23.709], [6.735, 5.012, 19.201], [3.439, 2.965, 21.702], [1.927, 5.838, 18.324], [3.441, 9.466, 23.285], [8.848, 9.538, 19.597], [6.938, 4.216, 23.287], [10.427, 2.84, 19.61], [5.259, 9.575, 19.664], [8.976, 4.062, 19.135], [3.441, 0.438, 21.896], [8.009, 3.516, 14.347], [8.689, 6.802, 22.185], [10.444, 8.216, 21.699], [3.272, 9.78, 17.584], [8.55, 1.711, 20.0], [10.441, 9.464, 23.286], [1.748, 1.686, 20.089], [3.442, 5.689, 21.898], [1.031, 6.665, 16.565], [3.014, 1.84, 17.895], [1.69, 6.802, 22.183], [1.723, 9.506, 19.755], [5.702, 2.05, 15.9], [10.445, 1.36, 18.2], [8.691, 8.171, 23.656], [8.69, 10.613, 23.714], [6.937, 3.084, 19.587], [1.382, 4.037, 19.055], [6.72, 7.074, 17.959], [10.442, 2.964, 21.705], [8.547, 0.463, 18.117], [10.455, 8.235, 19.596], [3.412, 2.957, 19.46], [9.665, 2.816, 15.872], [5.192, 1.553, 22.185], [3.442, 8.215, 21.7], [1.69, 5.362, 23.71], [5.19, 5.362, 23.712], [5.059, 5.712, 18.168], [1.691, 1.552, 22.187], [8.692, 2.921, 23.66], [0.342, 1.073, 14.723], [5.194, 2.117, 20.083], [8.687, 5.362, 23.713], [6.939, 5.688, 21.898], [1.766, 7.004, 20.047], [6.944, 8.217, 21.7], [1.69, 8.17, 23.654], [6.943, 0.44, 21.897], [1.692, 10.611, 23.713], [3.601, 8.494, 19.574], [10.44, 4.216, 23.289], [3.549, 7.158, 18.075], [5.217, 7.071, 20.034], [8.601, 7.036, 20.012], [8.693, 1.553, 22.188], [10.438, 5.688, 21.899], [2.116, 8.744, 13.541], [4.577, 7.14, 13.754], [5.348, 6.506, 15.953], [0.244, 9.03, 17.597], [10.402, 6.416, 18.539], [9.66, 6.057, 12.355], [3.608, 0.651, 15.157], [5.289, 9.318, 15.884], [9.218, 7.282, 12.822], [8.925, 4.902, 12.41], [9.415, 9.213, 10.479], [9.816, 1.469, 15.604], [8.618, 3.679, 15.597], [3.287, 4.494, 15.733], [3.357, 5.592, 14.905], [4.42, 6.451, 14.954], [7.246, 9.49, 17.674], [6.012, 2.483, 17.135], [8.88, 7.347, 16.692]]}, "run_times": ["melt and quench of 2 cells with the learned potential PET-MAD, 64 runs (163 atoms): 2,008 to 6,392 s each on 4 vCPUs (AMD EPYC, Intel Xeon).", "r²SCAN relaxation, 120 runs (163 atoms): 135 to 1,587 s each on 16 vCPUs (AMD EPYC, Intel Xeon).", "HSE06 single point, 3 runs (163 atoms): 745 to 1,022 s each on 16 vCPUs (Intel Xeon)."]}